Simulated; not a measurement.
{"formula": "GaAl2P3", "space_group": "Cc", "property": "point defect", "of": {"defect": "Mg on Al's site", "site": ["Al", "4a", 0.4996, 0.0834, 0.5]}, "method": {"name": "HSE06 supercell at one k-point, with the atoms held where r²SCAN left them after a search in PBEsol, and corrected for its size", "program": "VASP 6.6.1, with our DFT code for the band gap and the permittivities, and pydefect 0.10.1 for the correction", "known_error": "Only two deep acceptors' levels were checked, which were 0.06 and 0.13 eV deeper than measured."}, "notes": ["Only the nearest neighbours are listed, so longer bonds may be left out.", "A shallow level's depth isn't the hybrid's own, since the model takes its mass and permittivity from the study in r²SCAN.", "The remaining notes are on the crystal's structure and ground state.", "The gap in r²SCAN is typically 20 to 30% too narrow, by our tests."], "caution": "Some of these results are doubtful; see the notes after them.", "structure": {"cell": {"a": 6.702, "b": 11.606, "c": 6.701, "beta": 109.48}, "sites": [["Ga", "4a", 0, 0.083, 0], ["Al", "4a", 0.0002, 0.2499, 0.5001], ["Al", "4a", 0.4996, 0.0834, 0.5], ["P", "4a", 0.3749, 0.4168, 0.1252], ["P", "4a", 0.3752, 0.2503, 0.6251], ["P", "4a", 0.3749, 0.0834, 0.125]], "relaxed_in": "r²SCAN", "starting_structure": "a calculated one from the Alexandria database"}, "values": {"host_band_gap_eV": 2.29, "stable_charges": [0, -1], "transition_levels": [{"charges": "0/-1", "above_valence_band_eV": 0.08, "below_conduction_band_eV": 2.21, "kind": "shallow acceptor"}]}, "ground_state": {"method": "r²SCAN", "program": "our DFT code", "energy_above_hull_meV_per_atom": 3, "magnetic_order": "none"}, "notes_on_the_results": {"notes": ["Charges from +1 to −1 were calculated, in a supercell of 48 atoms whose images lie 10.2 Å apart. There, at one mean-value k-point, away from Γ, VASP relaxed ten defect structures with PBEsol, and then, with r²SCAN, the best at each charge that the defect held. A relaxation stops, often at its first step in the second functional, once it is predicted to gain under 4 meV more in the first or 8 meV in the second, and that gain is counted. One that runs out of steps may have up to 50 meV left. The size correction (after Kumagai and Oba) uses a static permittivity of 10.1. Of two sites it is on the one that is lowest at a charge of −1, by 0.00 eV in PBEsol. Its other charges were started only there, and on another site its levels may differ.", "VASP then ran HSE06 on two of the defect's structures and on the perfect cell, with the atoms held. Those are the states that were stable in r²SCAN or might become so, and the hybrid hasn't tested any other charge. The valence-band top is the perfect cell's highest level, moved by r²SCAN's step from its k-point to the true top, and the gap of 2.3 eV is HSE06's by our DFT code.", "As the Fermi level rises through the gap, the defect's charge goes from 0 to −1. (0/−1) is shallow: no deeper state of its hole was found, and a hydrogen-like model with a calculated band mass of 0.6 free-electron masses binds it by roughly 0.08 eV. No positive state was found to be stable in the gap.", "Counting from the valence-band top, the study from r²SCAN's energies, in the same gap, has (0/−1) shallow, about 0.08 eV from the valence-band top by a hydrogen-like model.", "At a charge of −1, it has 4 P at 2.47 Å, where Al had 4 P at 2.37 Å.", "In HSE06 some of the charge is in a band at a charge of 0, so that state is left out.", "These further numbers aren't settled. A state at a charge of 0 isn't counted, since some of the charge is in a band. If it is counted, then by HSE06's own states, at 0 and −1, (0/−1) lies 0.33 eV above the valence-band top. The energy of so spread a hole depends on the cell. At its one k-point, the perfect crystal's highest filled level lies 0.08 eV below the valence-band top, and the hole gains up to 0.13 eV by exchange with itself."]}, "run_times": {"this_property": ["Our DFT code, r²SCAN single point (12 atoms, 36 k-points): 8 s on 4 vCPUs (AMD EPYC).", "Our DFT code, HSE06 single point with band energies (12 atoms, 36 k-points, bands at 2 k-points): 63 s on 16 vCPUs (AMD EPYC).", "Our DFT code, r²SCAN single point with band energies (12 atoms, 84 k-points, bands at 4 k-points): 11 s on 4 vCPUs (AMD EPYC).", "Our DFT code, r²SCAN DFPT Γ-point phonons, permittivity and Born charges with their ground state (12 atoms, 4×4×4 k-mesh, 6×6×6 k-mesh for the density and further k-points of its own for the field's response): 83 s on 16 vCPUs (AMD EPYC).", "pydefect, finite-size charge corrections, 10 runs: 2 to 3 s each on 4 vCPUs, summing to 22 s.", "Its runs, timed or not, include those on the perfect crystal, and the semilocal search for the defect's structures."]}}